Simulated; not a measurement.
{"formula": "Cs2CaZn2S4", "space_group": "C2/m", "property": "refractive index and optical absorption", "method": {"name": "r²SCAN+rVV10 by independent particles, moved to HSE06's gap, without excitons, local fields, phonons or spin–orbit coupling", "program": "dft", "known_error": "In our tests on 54 crystals with direct gaps over 1.2 eV, it missed the refractive index measured below the gap by 3% on average, while Abbe numbers were about a quarter too high, and absorption near the edge was often only half the measured."}, "notes": ["The onsets share the error of HSE06's gap. In our tests on 150 semiconductors to which it gave 1 to 4 eV, HSE06 missed the measured gap by 0.3 eV on average, and was up to about 1 eV too narrow in ionic ones.", "The remaining notes are on the crystal's structure and ground state.", "The gap in r²SCAN+rVV10 is typically 20 to 30% too narrow, by our tests."], "values": {"refractive_index_at_long_wavelengths": 2.1, "electronic_permittivity": 4.42, "refractive_index_at_589_nm": 2.18, "refractive_index_at_589_nm_by_polarisation": {"along c": 2.14, "along b": 2.18, "perpendicular to the bc plane": 2.2}, "birefringence_at_long_wavelengths": 0.053, "birefringence_at_589_nm": 0.059, "abbe_number": 21, "onset_of_direct_absorption_at_1_per_μm_eV": 3.84, "onset_above_band_gap_eV": 0.13, "onset_of_direct_absorption_at_10_per_μm_eV": 4.73, "direct_absorption_at_589_nm_per_μm": 0, "efficiency_of_an_ideal_solar_cell_0.5_μm_thick_by_direct_absorption_percent": 0.3}, "structure": {"cell": {"a": 15.333, "b": 4.016, "c": 8.021, "beta": 108.25}, "sites": [["Cs", "4i", 0.1313, 0, 0.5404], ["Ca", "2a", 0, 0, 0], ["Zn", "4i", 0.3293, 0, 0.0283], ["S", "4i", 0.2027, 0, 0.1483], ["S", "4i", 0.4734, 0, 0.2227]], "relaxed_in": "r²SCAN+rVV10", "starting_structure": "a calculated one from the Alexandria database"}, "ground_state": {"method": "r²SCAN+rVV10", "program": "dft", "energy_above_hull_meV_per_atom": 9, "magnetic_order": "none"}, "notes_on_the_results": {"notes": ["Every transition is moved up by 0.61 eV, which makes the least direct gap 3.71 eV, as in HSE06. That is also its band gap.", "The transition across r²SCAN+rVV10's least direct gap, at Γ, is allowed: its Kane energy 2|p|²/m is 1.26 eV, as a mean over polarisations. Another strong transition lies only 0.12 eV higher, and isn't counted.", "Some polarisation reaches 1 per μm at 3.75 eV, and at 4.07 eV all of them do, a spread of 0.32 eV. The first polarisation lies along b and the last nearly perpendicular to the bc plane, 90° apart.", "Up to 11 eV, the mean ε₂, smoothed by 0.1 eV, has a peak of 7.2 at 6.3 eV."]}, "run_times": {"this_property": ["HSE06 single point with band energies (9 atoms, 30 k-points, bands at 3 k-points): 6 s on 16 vCPUs (AMD EPYC).", "r²SCAN+rVV10 single point with independent-particle optics (9 atoms, 80 k-points, 86 bands, k·p interpolation between the k-points): 43 s on 4 vCPUs (Intel Xeon).", "r²SCAN+rVV10 single point with independent-particle optics (9 atoms, 80 k-points, 1 k-point for the optics, 24 empty bands): 28 s on 4 vCPUs (Intel Xeon).", "Together these used 6.3 vCPU-minutes."]}}